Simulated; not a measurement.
{"material": "amorphous SiO₂/largely crystalline HfO₂ with an oxide layer of 50% Dy and 50% Y", "family": "dipole layers between amorphous silica and largely crystalline hafnia", "design": {"dopant": "Dy", "codopant": "Y", "share": 50}, "added_cations_1e14_per_cm2": {"Dy": 3.63, "Y": 3.63}, "method": "Learned potentials made this structure. NEP89 quenched the two films, and PET-MAD relaxed them, and then, with every mass set to 25 u, melted the middle of the stack at 5000 K, held it at 3200 K for 4.5 ps, cooled it to 1400 K in 9 ps and then to 100 K, and relaxed it. r²SCAN in our DFT code at 500 eV (PAW, Γ point, dipole correction) then relaxed it for up to 12 steps, towards 0.12 eV/Å. Atoms tagged 0 stayed where the potentials put them, and those tagged 2 moved as one body. The undoped stacks' and crystalline oxides' values were calculated beforehand in our DFT code, with the same PAW files. A threshold shift is the vacuum step of a blank, which is the same stack with a layer of HfO₂, less this stack's. The learned potential is poor for open 4f shells, so it melted Y in place of Dy, and only the DFT relaxation tells the two apart. There Dy is trivalent, with its 4f electrons held in the core, so their levels are left out of the gap.", "check_against_measurements": "This method missed its check: for six elements, differences between mean shifts were 0.32 V off, where 0.25 was allowed and predicting no change gives 0.44. That supports a large change's direction, and not its size. The other quantities are unchecked. Measured with Dy alone, in other stacks: about −0.25 V from a 1 nm cap, of which an unknown share reached the interface (Van Elshocht et al., Journal of Vacuum Science and Technology B 27, 209, 2009). Measured with Y alone, in other stacks: −0.14 V for 0.1 nm of its oxide, and −0.22 V for 0.7 nm (Zheng et al., IEEE Transactions on Electron Devices, 2022).", "limits": "There is no silicon channel, gate metal or fixed charge, and the layer was put at the interface by hand. The potentials have no explicit long-range electrostatics. PET-MAD's energies favour large dipoles more than r²SCAN's do, so it probably exaggerates differences between layers. The slab's free faces can set its gap. The melt's height is fixed by an assumed volume for each oxide, which the added thickness mostly repeats.", "note": "This is one small glass. Its step scatters from glass to glass by 0.6 to 1.2 V, depending on the layer, so only the mean of many is a prediction. A state's shares are as our DFT code divides it among the atoms, and another division would give other shares.", "caution": "Some of these results are doubtful; see the notes after them.", "zero_of_the_shifts": "The blank only adds HfO₂ to HfO₂, which should shift nothing, yet its vacuum step lies 0.26 ± 0.05 V from that of the stack with no layer, for an unknown cause. So the zero of these shifts is unsure by about that much, and those from the blank were mostly more negative than the measured ones.", "threshold_shift_of_all_cells_V": {"mean": -0.301, "standard_error": 0.07, "cells": 128, "mean_from_the_stack_with_no_layer": -0.036}, "r2SCAN": {"vacuum_step_hafnia_less_silica_eV": -1.776, "slab_gap_eV": 4.083, "highest_filled_state_shares": {"Si": 0.0, "O": 0.95, "Hf": 0.05, "Dy": 0.0, "Y": 0.0}, "lowest_empty_state_shares": {"Si": 0.03, "O": 0.45, "Hf": 0.5, "Dy": 0.02, "Y": 0.01}, "threshold_shift_V": -0.246, "largest_force_left_eV_per_angstrom": 0.117, "dopants": {"Dy": {"effective_coordination_number": 5.12, "oxygen_bond_angstrom": 2.257, "share_of_its_oxygens_on_Si": 0.68, "share_of_its_oxygens_on_Hf": 0.5}, "Y": {"effective_coordination_number": 5.99, "oxygen_bond_angstrom": 2.323, "share_of_its_oxygens_on_Si": 0.61, "share_of_its_oxygens_on_Hf": 0.48}}, "Si_O_Si_bridges": 36, "oxygens_on_one_Si": 24, "O_O_bonds": 0}, "structure_from_the_learned_potentials": {"cell_angstrom": [10.5, 10.5, 29.0], "elements": "Si O Si O Si O Si Si O O O Si O Si O O O Si O O O O Si O Si O O O O Si O O O O O O Si Si Si Si Si O O O O O Si O O O O O O O O O Si O O O Si Si O O O Si O Si O O Si Si O O Hf Hf O O Hf O Hf O O O O Hf Hf O Hf O Hf O O Hf O O O O O Hf O Hf O O O O Hf O O O O Hf O O Hf O O Hf Hf O O Hf O Hf Hf O Hf O O O Hf O O O Hf O O O O O O Hf Hf O O O Dy Y Y O Y O O O Dy Dy O O O O O Y Dy O", "tags": "01010000111111011111110110011001001011101000011110000010000101001101001012122112212112211222111221112121111122121111221112221212122122122212122211111111111111111111", "positions_angstrom": [[3.743, 9.258, 7.145], [2.64, 3.373, 9.698], [0.996, 9.025, 6.304], [4.991, 4.34, 10.386], [5.669, 6.847, 7.311], [3.729, 0.395, 7.359], [1.188, 6.043, 5.984], [9.689, 3.949, 5.753], [9.253, 9.172, 12.4], [1.386, 7.831, 12.428], [6.788, 3.451, 12.168], [8.723, 1.172, 9.228], [1.136, 7.3, 9.872], [1.527, 3.995, 10.644], [6.398, 7.084, 8.736], [6.825, 10.07, 11.767], [6.584, 2.187, 14.556], [9.915, 4.651, 14.83], [0.183, 4.461, 9.776], [0.92, 3.004, 11.749], [10.201, 3.289, 14.041], [2.052, 5.375, 11.353], [3.985, 4.706, 6.106], [8.834, 2.287, 10.368], [2.221, 3.169, 18.47], [5.349, 4.508, 5.18], [6.988, 3.467, 7.014], [8.819, 10.19, 9.919], [1.909, 10.229, 13.232], [10.188, 5.199, 8.418], [9.614, 4.097, 7.38], [5.389, 9.229, 14.182], [8.946, 6.193, 8.703], [3.477, 3.138, 6.344], [10.072, 6.108, 11.872], [4.702, 2.614, 8.426], [7.125, 1.365, 15.873], [8.229, 9.428, 11.208], [4.218, 2.989, 9.914], [4.295, 1.884, 7.041], [6.132, 4.762, 11.451], [2.595, 9.152, 5.996], [4.532, 5.652, 7.356], [8.241, 4.316, 5.047], [0.747, 9.041, 7.914], [4.395, 1.845, 11.013], [1.014, 6.627, 11.355], [7.741, 7.882, 10.705], [1.666, 9.696, 10.491], [8.18, 1.117, 6.009], [0.695, 7.567, 5.637], [9.844, 1.242, 8.019], [0.072, 10.287, 5.815], [0.232, 5.026, 5.167], [3.758, 8.854, 11.791], [2.716, 5.594, 5.58], [6.854, 4.629, 5.862], [5.634, 1.477, 6.229], [7.288, 1.22, 8.42], [9.645, 9.941, 18.192], [9.772, 1.103, 6.367], [6.516, 8.885, 15.252], [5.046, 8.304, 6.808], [3.22, 8.6, 8.538], [7.466, 5.284, 10.552], [7.684, 6.633, 9.638], [6.85, 6.189, 6.372], [1.698, 8.685, 9.196], [0.929, 5.877, 7.595], [10.278, 2.436, 5.569], [2.23, 9.225, 11.974], [7.044, 1.832, 6.924], [0.116, 8.44, 15.671], [2.98, 3.042, 21.94], [5.305, 1.495, 18.775], [1.731, 6.534, 23.526], [5.834, 4.788, 23.95], [1.52, 8.082, 19.558], [5.318, 8.192, 18.483], [0.585, 4.785, 23.953], [1.732, 3.036, 23.526], [4.19, 1.22, 20.32], [8.229, 3.036, 21.94], [6.99, 8.572, 19.545], [7.127, 0.997, 19.373], [9.643, 8.284, 22.422], [6.981, 3.036, 23.527], [3.949, 6.538, 18.06], [5.185, 4.825, 18.438], [0.587, 8.285, 23.946], [4.394, 8.288, 22.422], [5.508, 10.038, 22.137], [4.314, 5.083, 20.238], [2.303, 6.083, 15.833], [0.705, 5.691, 14.702], [0.586, 1.287, 23.949], [8.228, 6.539, 21.94], [9.438, 1.242, 20.371], [3.917, 2.202, 13.969], [8.145, 6.765, 19.831], [3.028, 4.79, 23.898], [2.787, 6.47, 19.799], [0.257, 6.533, 22.137], [3.85, 3.167, 18.059], [6.612, 6.235, 18.61], [1.785, 9.592, 17.385], [8.461, 10.032, 19.817], [9.443, 8.253, 20.304], [0.259, 3.037, 22.136], [2.978, 10.036, 21.938], [4.115, 8.117, 20.187], [9.644, 4.784, 22.423], [1.249, 6.378, 17.538], [6.392, 3.367, 19.151], [4.849, 3.147, 15.457], [1.801, 1.655, 18.861], [8.278, 1.29, 23.898], [1.73, 10.035, 23.523], [0.311, 8.279, 17.932], [1.281, 3.549, 17.17], [4.634, 10.064, 18.303], [9.644, 1.287, 22.422], [5.836, 1.286, 23.952], [6.98, 6.537, 23.525], [8.232, 2.826, 19.849], [3.028, 8.286, 23.897], [1.745, 9.48, 15.347], [3.028, 1.288, 23.891], [6.09, 8.012, 16.589], [8.275, 4.788, 23.895], [4.394, 4.788, 22.423], [9.124, 4.908, 20.094], [8.279, 8.287, 23.898], [8.228, 10.038, 21.941], [10.394, 4.856, 18.206], [5.508, 3.037, 22.138], [2.979, 6.537, 21.94], [5.837, 8.289, 23.949], [9.607, 3.037, 18.504], [0.255, 10.036, 22.136], [9.233, 6.739, 18.083], [4.396, 1.286, 22.421], [6.982, 10.037, 23.527], [5.507, 6.539, 22.135], [8.654, 5.476, 14.193], [2.888, 7.827, 15.234], [7.542, 6.101, 16.175], [9.669, 7.519, 13.664], [9.126, 3.838, 11.785], [7.617, 7.827, 14.64], [1.698, 2.018, 13.607], [5.699, 1.718, 16.74], [1.206, 0.966, 15.446], [8.492, 1.824, 16.485], [5.63, 8.146, 12.325], [5.737, 1.431, 12.568], [5.968, 4.623, 16.447], [7.212, 10.258, 15.736], [1.757, 4.517, 19.386], [5.694, 5.992, 12.363], [9.434, 4.714, 16.408], [2.716, 10.144, 19.62], [10.49, 1.415, 17.22], [3.457, 4.563, 15.445]]}, "structure_after_r2SCAN": {"cell_angstrom": [10.5, 10.5, 29.0], "elements": "Si O Si O Si O Si Si O O O Si O Si O O O Si O O O O Si O Si O O O O Si O O O O O O Si Si Si Si Si O O O O O Si O O O O O O O O O Si O O O Si Si O O O Si O Si O O Si Si O O Hf Hf O O Hf O Hf O O O O Hf Hf O Hf O Hf O O Hf O O O O O Hf O Hf O O O O Hf O O O O Hf O O Hf O O Hf Hf O O Hf O Hf Hf O Hf O O O Hf O O O Hf O O O O O O Hf Hf O O O Dy Y Y O Y O O O Dy Dy O O O O O Y Dy O", "tags": "01010000111111011111110110011001001011101000011110000010000101001101001012122112212112211222111221112121111122121111221112221212122122122212122211111111111111111111", "positions_angstrom": [[3.743, 9.258, 7.145], [2.621, 3.416, 9.575], [0.996, 9.025, 6.304], [4.951, 4.359, 10.366], [5.669, 6.847, 7.311], [3.729, 0.395, 7.359], [1.188, 6.043, 5.984], [9.689, 3.949, 5.753], [9.311, 9.204, 12.314], [1.439, 7.801, 12.376], [6.774, 3.397, 12.07], [8.726, 1.13, 9.211], [1.186, 7.274, 9.833], [1.533, 3.981, 10.578], [6.398, 7.084, 8.736], [6.848, 10.041, 11.658], [6.616, 2.132, 14.367], [9.971, 4.643, 14.695], [0.163, 4.45, 9.767], [0.96, 2.954, 11.649], [10.261, 3.285, 13.906], [2.086, 5.336, 11.318], [3.985, 4.706, 6.106], [8.85, 2.191, 10.398], [2.192, 3.112, 18.233], [5.349, 4.508, 5.18], [6.988, 3.467, 7.014], [8.826, 10.113, 9.813], [1.987, 10.186, 13.145], [10.188, 5.199, 8.418], [9.614, 4.097, 7.38], [5.402, 9.254, 14.015], [8.946, 6.193, 8.703], [3.477, 3.138, 6.344], [10.114, 6.1, 11.796], [4.702, 2.614, 8.426], [7.153, 1.319, 15.678], [8.26, 9.403, 11.137], [4.177, 3.016, 9.879], [4.295, 1.884, 7.041], [6.125, 4.732, 11.409], [2.595, 9.152, 5.996], [4.532, 5.652, 7.356], [8.241, 4.316, 5.047], [0.747, 9.041, 7.914], [4.293, 1.87, 10.98], [1.066, 6.598, 11.306], [7.771, 7.834, 10.711], [1.645, 9.696, 10.455], [8.18, 1.117, 6.009], [0.695, 7.567, 5.637], [9.844, 1.242, 8.019], [0.072, 10.287, 5.815], [0.232, 5.026, 5.167], [3.784, 8.803, 11.646], [2.716, 5.594, 5.58], [6.854, 4.629, 5.862], [5.634, 1.477, 6.229], [7.288, 1.22, 8.42], [9.584, 9.903, 17.951], [9.772, 1.103, 6.367], [6.54, 8.865, 15.058], [5.046, 8.304, 6.808], [3.22, 8.6, 8.538], [7.453, 5.253, 10.51], [7.684, 6.61, 9.622], [6.85, 6.189, 6.372], [1.704, 8.678, 9.176], [0.929, 5.877, 7.595], [10.278, 2.436, 5.569], [2.27, 9.188, 11.887], [7.044, 1.832, 6.924], [0.121, 8.414, 15.514], [2.875, 2.989, 21.669], [5.256, 1.445, 18.531], [1.626, 6.481, 23.255], [5.729, 4.736, 23.679], [1.456, 8.076, 19.388], [5.261, 8.144, 18.221], [0.48, 4.732, 23.682], [1.627, 2.983, 23.255], [4.132, 1.165, 20.066], [8.124, 2.983, 21.669], [6.924, 8.533, 19.275], [7.072, 0.957, 19.12], [9.538, 8.231, 22.151], [6.876, 2.984, 23.256], [3.872, 6.462, 17.73], [5.144, 4.77, 18.195], [0.482, 8.232, 23.675], [4.289, 8.235, 22.151], [5.404, 9.985, 21.866], [4.237, 5.06, 19.96], [2.398, 6.055, 15.774], [0.75, 5.687, 14.663], [0.482, 1.234, 23.678], [8.123, 6.487, 21.668], [9.371, 1.182, 20.11], [3.942, 2.109, 13.836], [8.075, 6.726, 19.565], [2.923, 4.737, 23.627], [2.69, 6.425, 19.492], [0.152, 6.48, 21.866], [3.819, 3.096, 17.782], [6.536, 6.2, 18.38], [1.74, 9.561, 17.24], [8.385, 9.99, 19.553], [9.373, 8.207, 20.03], [0.154, 2.984, 21.865], [2.873, 9.983, 21.667], [4.049, 8.044, 19.898], [9.539, 4.732, 22.152], [1.251, 6.348, 17.476], [6.334, 3.325, 18.923], [4.869, 3.099, 15.272], [1.768, 1.603, 18.619], [8.174, 1.237, 23.627], [1.625, 9.982, 23.252], [0.248, 8.245, 17.755], [1.262, 3.522, 16.94], [4.597, 10.016, 18.037], [9.539, 1.234, 22.151], [5.731, 1.234, 23.68], [6.875, 6.484, 23.254], [8.178, 2.77, 19.585], [2.924, 8.234, 23.626], [1.763, 9.443, 15.207], [2.923, 1.236, 23.62], [6.099, 7.965, 16.364], [8.17, 4.735, 23.624], [4.289, 4.735, 22.152], [9.059, 4.87, 19.847], [8.174, 8.234, 23.627], [8.123, 9.985, 21.67], [10.356, 4.8, 18.012], [5.403, 2.984, 21.867], [2.874, 6.484, 21.668], [5.732, 8.237, 23.678], [9.607, 2.98, 18.305], [0.15, 9.983, 21.865], [9.167, 6.702, 17.829], [4.291, 1.234, 22.15], [6.877, 9.984, 23.256], [5.402, 6.486, 21.864], [8.707, 5.444, 14.023], [2.92, 7.8, 15.146], [7.542, 6.058, 15.951], [9.682, 7.508, 13.531], [9.144, 3.801, 11.748], [7.6, 7.792, 14.41], [1.75, 1.973, 13.467], [5.728, 1.651, 16.532], [1.236, 0.924, 15.298], [8.509, 1.806, 16.291], [5.658, 8.112, 12.2], [5.743, 1.378, 12.422], [5.989, 4.576, 16.236], [7.271, 10.209, 15.565], [1.728, 4.427, 19.176], [5.723, 5.956, 12.346], [9.406, 4.661, 16.239], [2.67, 10.086, 19.365], [10.488, 1.34, 17.031], [3.49, 4.537, 15.243]]}, "notes_on_the_results": {"known_limit": "Where our DFT code holds a lanthanide's 4f shell in the core, it uses pslibrary's PAW files with an added f projector. That projector was set by agreement with VASP, so a repeat in VASP isn't wholly independent. "}, "run_times": ["melt and quench of 2 cells with the learned potential PET-MAD, 64 runs (164 atoms): 2,441 to 5,552 s each on 4 vCPUs (AMD EPYC, Intel Xeon).", "r²SCAN relaxation in our DFT code, 128 runs (164 atoms): 108 to 2,228 s each on 16 vCPUs (AMD EPYC, Intel Xeon).", "HSE06 single point in our DFT code, 4 runs (164 atoms): 458 to 1,429 s each on 16 vCPUs (AMD EPYC, Intel Xeon)."]}